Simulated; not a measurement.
{"defect": "a vacancy of Si", "place": "2.0 Å into the Si from interface 1, the (001) interface of Si₀.₇₅Ge₀.₂₅ under Si", "stack": "Si on Si₀.₇₅Ge₀.₂₅(001)", "series": ["the vacancy at site 140 in a stack of Si₀.₇₅Ge₀.₂₅ on Si(001), and in stacks of the same bonding, by the lattice in the plane"], "model": "The clean cell has 240 atoms and is 12.3 × 12.3 Å in the plane. It repeats 16 Å of Si₀.₇₅Ge₀.₂₅ and 16 Å of Si, with no vacuum. The cell is a coherent (001) superlattice of 16 Å of Si₀.₇₅Ge₀.₂₅ and 16 Å of Si, with Si₀.₇₅Ge₀.₂₅'s r²SCAN lattice constant in the plane (a = 5.495 Å). The Si is stretched by 0.9%. The alloy is quasi-random, with nearly its mean composition in each plane, and its band edges are those of a small cell that was chosen to match larger random ones'. It was built from the ideal lattices, and r²SCAN relaxed its atoms and, with the alloy ordered, its period.", "method": "Plane-wave PAW DFT in our DFT code, with waves that fade out about a cutoff of 510 eV and end at 561, the one k-point (¼, ¼, ¼) and 0.01 eV of Gaussian smearing. The meta-GGA r²SCAN and the screened hybrid HSE06 each relaxed all the atoms, at a fixed lattice. The learned potential PET-MAD, which knows no charge, relaxed 64 starts near this site and proposed 28 forms. Rough neutral single points, and then the relaxed states' orbitals, suggested which charges could be stable with the Fermi level between about -0.2 and 1.1 eV on HSE06's scale below. No charge past ±4 was tried, nor past ±2 in a cell that differs from the clean one only by an O atom or an added H. r²SCAN relaxed the likeliest forms, and some that were built by rule, with the charge +2, +1, 0, −1, −2, −3 or −4. In each charge that it held, it also relaxed any new form among the lowest two that another learned potential found from those forms and 32 or more distortions. That search had two rounds, whose starts and forms are counted together, repeats included. The second had more and other distortions, and handed up to twice as many forms to r²SCAN. HSE06 relaxed the lowest of them and further starts, with the charge +2, +1, 0, −1, −2 or −3. Each charge's lowest state was then solved again, in every functional, with a free spin and a search for lower electronic states. A charge counts only if it stays at the defect. Its periodic images are removed by this study's own solution of Komsa and Pasquarello's model, with a Gaussian charge and a fitted dipole between layers of calculated permittivity, lined up at the far atoms. As a check, HSE06 relaxed each state again in a cell of twice the area, without that search. A layer's band edges are calculated apart, in the same functional on a k-mesh, and lined up by the potential at its inner atoms. They are the bulk material's, and lack a thin layer's confinement, though a monolayer's are those of the lone sheet. A crystal's have r²SCAN's shift from spin–orbit coupling, which nothing else has, and a glass's lie in the tails of its bands. No energy has vibrations or temperature.", "known_errors": "Against 10 measured levels of dangling bonds at Si and SiC under SiO₂, HSE06 was 0.58 eV off on average (28% of the gap). That failed our check, as it did no better between like cases than predicting no change. On Si its +1/0 levels were on average 0.31 eV too low (28%), and its 0/−1 levels 0.13 eV too high (12%). On SiC those of a C adatom over a second-layer C, which may not be the measured centre, were 2.01 eV too high (62%). Against 46 measured levels of main-group defects in bulk crystals, placed in the middle of such stacks' channels, HSE06 gave a value for 43, and was 0.13 eV off on average (7% of the gap). That missed our marks, but beat predicting no change between like cases. Against 24 measured levels of transition metals placed likewise, HSE06 was 0.18 eV off on average (13% of the gap). That passed our check. Against 7 measured valence offsets of heterojunctions, HSE06 was 0.12 eV off on average (23% of their size). That missed our marks, but beat predicting no change between like cases. HSE06's isotropic hyperfine couplings were a median of 22% from 9 measured ones. That missed our marks, but beat predicting no change between like cases. A 4×4 k-mesh moved r²SCAN's formation energies of seven defects by up to 0.03 eV (about 1%) in a stack on Si that is 12 Å wide, and a Si vacancy's by 0.18 eV (about 5%) in one of 11 Å. The search for forms had one round unless the method says two, and it can miss a lower one, above all in a glass. After one round, a harder search put some charge over 0.1 eV lower in r²SCAN in 18 of 70 random defects, by 0.55 eV on average (19% of those formation energies) and up to 1.3. After two, a third round did so in 8 of 50 others, by 0.47 eV on average (23% of those formation energies) and up to 1.0. A state with fewer than two unpaired electrons had our DFT code's light search for lower electronic states, and its standard one lowered none of 180 such states. In 139 defects, VASP's r²SCAN levels on the same structures differed by 0.02 eV on average (0.8% of the first layer's HSE06 gap).", "notes": ["In r²SCAN charge +2 lies 0.32 eV lower, by its relaxation alone, once the defect has moved to a site nearby, which isn't counted here.", "In r²SCAN charge +1 lies 0.27 eV lower, by its relaxation alone, once the defect has moved to a site nearby, which isn't counted here.", "In r²SCAN charge 0 lies 0.21 eV lower, by its relaxation alone, once the defect has moved to a site nearby, which isn't counted here.", "In r²SCAN charge −1 lies 0.15 eV lower, by its relaxation alone, once the defect has moved to a site nearby, which isn't counted here.", "In HSE06 the conduction band of Si reaches into the gap of Si₀.₇₅Ge₀.₂₅, to 0.82 eV, so a level or a Fermi level over that lies in that band.", "At a level outside the gap of Si₀.₇₅Ge₀.₂₅, one of the two charges would in time give its carrier to those bands. It stays at the defect here, since this thin cell's gap is wider or its own atoms hold it."], "conventions": "Edges, levels and orbitals count from each functional's own valence edge of Si₀.₇₅Ge₀.₂₅, where that layer comes nearest to the defect. A formation energy has the Fermi level there, and exchanges atoms with Si. A solid element has its r²SCAN structure, a dense k-mesh, and no spin unless it's Cr, Mn, Fe, Co or Ni. Atoms keep their numbers in the clean stack. The near atoms' places count from the defect's centre, with z across the layers. Each is at its periodic image nearest that, so a bond may cross the cell's edge. An IAO charge is an atom's charge in our DFT code's intrinsic atomic orbitals. A distortion includes any shift of whole layers against each other, which so small a cell can exaggerate.", "the_site_in_the_clean_stack_in_HSE06": {"atoms": [{"atom": "Si140", "bonds_angstrom": ["Si 2.364", "Si 2.364", "Si 2.369", "Si 2.372"], "bond_angles_degrees": [108.0, 109.0, 109.1, 109.3, 110.4, 111.0], "iao_charge": 0.0}], "distances_between_its_neighbours_angstrom": [3.83, 3.85, 3.86, 3.86, 3.89, 3.9]}, "band_edges_eV": {"HSE06": {"Si₀.₇₅Ge₀.₂₅": {"valence": 0.0, "conduction": 1.01}, "Si": {"valence": -0.16, "conduction": 0.82}}, "HISS": {"Si₀.₇₅Ge₀.₂₅": {"valence": 0.0, "conduction": 1.27}, "Si": {"valence": -0.18, "conduction": 1.07}}, "TASK": {"Si₀.₇₅Ge₀.₂₅": {"valence": 0.0, "conduction": 0.94}, "Si": {"valence": -0.14, "conduction": 0.71}}, "r²SCAN": {"Si₀.₇₅Ge₀.₂₅": {"valence": 0.0, "conduction": 0.67}, "Si": {"valence": -0.14, "conduction": 0.47}}, "G₀W₀ from HSE06, in the bulk crystal, on HSE06's scale, with no like correction to the defect's levels": {"known_error": "G₀W₀'s edges aren't shown to be better than the hybrids'. It has no vertex terms or vibrations, its gap of Si is 1.41 eV, or 26% over the 1.12 measured at room temperature, and a start from r²SCAN made seven crystals' gaps 6 to 15% narrower.", "Si₀.₇₅Ge₀.₂₅": {"valence": -0.55, "conduction": 0.72}, "Si": {"valence": -0.71, "conduction": 0.55}}}, "lowest held charges as the Fermi level rises through the gap of Si₀.₇₅Ge₀.₂₅": {"HSE06": ["0", "−1", "−2"], "HISS": ["+1", "0", "−1", "−2"], "TASK": ["0", "−1", "−2"], "r²SCAN": ["0", "−1", "−2"]}, "charge_transition_levels": [{"charges": "+2/+1", "eV": {"HSE06": -0.2, "HISS": -0.11, "TASK": -0.33, "r²SCAN": -0.27}, "against Si₀.₇₅Ge₀.₂₅": {"under the valence edge": ["HSE06", "HISS", "TASK", "r²SCAN"]}, "in_HSE06": {"both_charges_can_be_the_lowest": true, "mass_weighted_distortion_angstrom_root_u": 4.8, "from the edges of Si₀.₇₅Ge₀.₂₅, eV": {"over_valence": -0.2, "under_conduction": 1.21}, "from the edges of Si, eV": {"over_valence": -0.04, "under_conduction": 1.02}, "at the fixed atoms of charge +2": {"vertical_level_eV": -0.04, "relaxation_energy_eV": 0.16}, "eV in a cell of twice the area": -0.21}}, {"charges": "+1/0", "eV": {"HSE06": -0.07, "HISS": 0.23, "TASK": -0.25, "r²SCAN": -0.17}, "against Si₀.₇₅Ge₀.₂₅": {"under the valence edge": ["HSE06", "TASK", "r²SCAN"], "in the gap": ["HISS"]}, "in_HSE06": {"both_charges_can_be_the_lowest": true, "mass_weighted_distortion_angstrom_root_u": 5.6, "from the edges of Si₀.₇₅Ge₀.₂₅, eV": {"over_valence": -0.07, "under_conduction": 1.08}, "from the edges of Si, eV": {"over_valence": 0.1, "under_conduction": 0.88}, "at the fixed atoms of charge +1": {"vertical_level_eV": 0.08, "relaxation_energy_eV": 0.15}, "eV in a cell of twice the area": -0.1}}, {"charges": "0/−1", "eV": {"HSE06": 0.51, "HISS": 0.65, "TASK": 0.42, "r²SCAN": 0.32}, "against Si₀.₇₅Ge₀.₂₅": {"in the gap": ["HSE06", "HISS", "TASK", "r²SCAN"]}, "in_HSE06": {"both_charges_can_be_the_lowest": true, "mass_weighted_distortion_angstrom_root_u": 3.2, "from the edges of Si₀.₇₅Ge₀.₂₅, eV": {"over_valence": 0.51, "under_conduction": 0.5}, "from the edges of Si, eV": {"over_valence": 0.68, "under_conduction": 0.3}, "at the fixed atoms of charge 0": {"vertical_level_eV": 0.71, "relaxation_energy_eV": 0.2}, "at the fixed atoms of charge −1": {"vertical_level_eV": 0.38, "relaxation_energy_eV": 0.14}, "eV in a cell of twice the area": 0.52}}, {"charges": "−1/−2", "eV": {"HSE06": 0.77, "HISS": 1.1, "TASK": 0.57, "r²SCAN": 0.55}, "against Si₀.₇₅Ge₀.₂₅": {"in the gap": ["HSE06", "HISS", "TASK", "r²SCAN"]}, "in_HSE06": {"both_charges_can_be_the_lowest": true, "mass_weighted_distortion_angstrom_root_u": 7.0, "note": "The two charges differ in their bonds, so the distortion and any relaxation energy include that rebonding, which may have a barrier.", "from the edges of Si₀.₇₅Ge₀.₂₅, eV": {"over_valence": 0.77, "under_conduction": 0.24}, "from the edges of Si, eV": {"over_valence": 0.93, "under_conduction": 0.05}, "at the fixed atoms of charge −1": {"vertical_level_eV": 1.04, "relaxation_energy_eV": 0.28}, "at the fixed atoms of charge −2": {"vertical_level_eV": 0.51, "relaxation_energy_eV": 0.26}, "eV in a cell of twice the area": 0.75}}], "U = E(q+1) + E(q−1) − 2E(q), in eV, by q": {"+1": {"HSE06": 0.14, "HISS": 0.34, "TASK": 0.07, "r²SCAN": 0.1}, "0": {"HSE06": 0.58, "HISS": 0.42, "TASK": 0.67, "r²SCAN": 0.49}, "−1": {"HSE06": 0.25, "HISS": 0.45, "TASK": 0.15, "r²SCAN": 0.23}}, "charge_states": [{"charge": "+2", "formation_energy_eV": {"HSE06": 4.42, "HISS": 4.64, "r²SCAN": 4.38}, "in_HSE06": {"net_spin_moment_mu_B": 0, "atoms": [{"atom": "Si130", "bonds_angstrom": {"Si132": 2.347, "Si112": 2.355, "Ge120": 2.393}, "bond_angles_degrees": [109.7, 110.0, 111.7], "iao_charge": 0.04, "iao_charge_in_the_clean_stack": 0.02}, {"atom": "Si150", "bonds_angstrom": {"Si133": 2.352, "Si152": 2.357, "Si156": 2.36}, "bond_angles_degrees": [110.5, 111.0, 111.4], "iao_charge": 0.02, "iao_charge_in_the_clean_stack": 0.0}, {"atom": "Si145", "bonds_angstrom": {"Si135": 2.347, "Si160": 2.348, "Si155": 2.352}, "bond_angles_degrees": [111.8, 112.3, 113.0], "iao_charge": 0.06, "iao_charge_in_the_clean_stack": 0.0}, {"atom": "Si125", "bonds_angstrom": {"Si131": 2.343, "Si115": 2.345, "Si116": 2.349}, "bond_angles_degrees": [111.7, 113.1, 113.4], "iao_charge": 0.06, "iao_charge_in_the_clean_stack": 0.0}], "distances_across_the_defect_angstrom": {"Si130–Si150": 3.84, "Si130–Si145": 3.95, "Si150–Si125": 3.97, "Si150–Si145": 4.0, "Si130–Si125": 4.03, "Si145–Si125": 4.04}, "largest_move_of_a_host_atom_angstrom": {"within 5 Å": 0.11, "beyond": 0.03}, "localised_orbitals": [{"eV": 0.03, "spin": "both", "filling": 0.0, "share_on_the_near_atoms": 0.63, "largest_shares": {"Si125": 0.17, "Si130": 0.11, "Si145": 0.08, "Si150": 0.08}}, {"eV": 0.09, "spin": "both", "filling": 0.0, "share_on_the_near_atoms": 0.62, "largest_shares": {"Si145": 0.21, "Si125": 0.12, "Si150": 0.07, "Si130": 0.04}}, {"eV": 0.18, "spin": "both", "filling": 0.0, "share_on_the_near_atoms": 0.63, "largest_shares": {"Si130": 0.17, "Si150": 0.17, "Si145": 0.06, "Si125": 0.05}}], "included_correction_for_periodic_images_eV": 0.16, "near_atoms_angstrom": {"Si130": [0.66, -1.87, -1.32], "Si150": [1.87, 0.61, 1.36], "Si145": [-1.93, -0.66, 1.41], "Si125": [-0.65, 1.94, -1.41], "Si156": [1.19, 2.44, 2.68], "Ge120": [-1.23, -2.44, -2.66], "Si152": [2.43, -1.26, 2.69], "Si116": [1.25, 2.42, -2.71], "Si112": [2.45, -1.21, -2.69], "Si155": [-2.44, 1.24, 2.7], "Si115": [-2.48, 1.22, -2.69], "Si133": [3.66, 1.22, -0.03], "Si160": [-1.2, -2.48, 2.71], "Si131": [-1.24, 3.67, 0.05], "Si132": [1.24, -3.68, 0.05], "Si135": [-3.69, -1.24, -0.03], "Si110": [1.82, 0.58, -4.07]}}, "change of HSE06's formation energy in a cell of twice the area, eV": 0.05}, {"charge": "+1", "formation_energy_eV": {"HSE06": 4.22, "HISS": 4.53, "r²SCAN": 4.11}, "in_HSE06": {"net_spin_moment_mu_B": 1, "atoms": [{"atom": "Si130", "bonds_angstrom": {"Si132": 2.372, "Si112": 2.387, "Ge120": 2.515}, "bond_angles_degrees": [99.6, 100.0, 107.9], "iao_charge": -0.01, "iao_charge_in_the_clean_stack": 0.02}, {"atom": "Si150", "bonds_angstrom": {"Si152": 2.374, "Si133": 2.382, "Si156": 2.479}, "bond_angles_degrees": [100.4, 102.5, 108.0], "iao_charge": -0.02, "iao_charge_in_the_clean_stack": 0.0}, {"atom": "Si145", "bonds_angstrom": {"Si135": 2.325, "Si155": 2.332, "Si160": 2.339}, "bond_angles_degrees": [114.2, 116.2, 116.9], "iao_charge": 0.15, "iao_charge_in_the_clean_stack": 0.0}, {"atom": "Si125", "bonds_angstrom": {"Si131": 2.332, "Si115": 2.335, "Si116": 2.355}, "bond_angles_degrees": [110.3, 111.5, 112.0], "iao_charge": -0.05, "iao_charge_in_the_clean_stack": 0.0}], "distances_across_the_defect_angstrom": {"Si130–Si150": 3.01, "Si150–Si125": 3.78, "Si130–Si125": 3.83, "Si130–Si145": 3.92, "Si150–Si145": 3.97, "Si145–Si125": 4.19}, "largest_move_of_a_host_atom_angstrom": {"within 5 Å": 0.42, "beyond": 0.16}, "hirshfeld_spins": {"Si125": 0.45}, "hyperfine_couplings_MHz": [{"atom": "Si125", "isotope": "Si-29", "isotropic": -240.7, "principal_values": [-352.7, -185.1, -184.4]}, {"atom": "Si130", "isotope": "Si-29", "isotropic": -60.4, "principal_values": [-69.7, -56.7, -54.6]}, {"atom": "Si108", "isotope": "Si-29", "isotropic": -28.6, "principal_values": [-38.0, -24.4, -23.4]}, {"atom": "Si150", "isotope": "Si-29", "isotropic": -31.8, "principal_values": [-35.9, -30.6, -29.0]}], "localised_orbitals": [{"eV": 0.18, "spin": "down", "filling": 0.0, "share_on_the_near_atoms": 0.62, "largest_shares": {"Si145": 0.33}}, {"eV": 0.2, "spin": "up", "filling": 0.0, "share_on_the_near_atoms": 0.61, "largest_shares": {"Si145": 0.36}}, {"eV": 0.59, "spin": "up", "filling": 0.0, "share_on_the_near_atoms": 0.62, "largest_shares": {"Si150": 0.19, "Si130": 0.18, "Si156": 0.06, "Ge120": 0.05}}], "included_correction_for_periodic_images_eV": 0.04, "near_atoms_angstrom": {"Si130": [0.77, -1.6, -1.01], "Si150": [1.72, 0.34, 1.08], "Si125": [-0.66, 1.93, -1.39], "Si145": [-2.08, -0.72, 1.52], "Ge120": [-1.11, -2.32, -2.51], "Si156": [1.16, 2.28, 2.53], "Si112": [2.46, -1.2, -2.65], "Si133": [3.64, 1.18, -0.04], "Si152": [2.44, -1.28, 2.66], "Si116": [1.22, 2.45, -2.71], "Si132": [1.26, -3.66, 0.05], "Si155": [-2.47, 1.25, 2.71], "Si115": [-2.48, 1.28, -2.7], "Si160": [-1.19, -2.52, 2.72], "Si131": [-1.26, 3.71, 0.01], "Si135": [-3.73, -1.23, -0.04], "Si110": [1.82, 0.6, -4.04]}}, "change of HSE06's formation energy in a cell of twice the area, eV": 0.04}, {"charge": "0", "formation_energy_eV": {"HSE06": 4.15, "HISS": 4.76, "r²SCAN": 3.95}, "in_HSE06": {"net_spin_moment_mu_B": 0, "atoms": [{"atom": "Si130", "bonds_angstrom": {"Si112": 2.365, "Si132": 2.366, "Ge120": 2.545}, "bond_angles_degrees": [98.1, 98.7, 108.0], "iao_charge": 0.0, "iao_charge_in_the_clean_stack": 0.02}, {"atom": "Si150", "bonds_angstrom": {"Si133": 2.365, "Si152": 2.366, "Si156": 2.524}, "bond_angles_degrees": [99.4, 101.2, 108.0], "iao_charge": -0.01, "iao_charge_in_the_clean_stack": 0.0}, {"atom": "Si145", "bonds_angstrom": {"Si135": 2.359, "Si155": 2.362, "Si160": 2.502}, "bond_angles_degrees": [100.7, 102.2, 107.9], "iao_charge": -0.02, "iao_charge_in_the_clean_stack": 0.0}, {"atom": "Si125", "bonds_angstrom": {"Si115": 2.353, "Si131": 2.358, "Si116": 2.489}, "bond_angles_degrees": [101.6, 101.7, 107.6], "iao_charge": -0.03, "iao_charge_in_the_clean_stack": 0.0}], "distances_across_the_defect_angstrom": {"Si130–Si150": 2.9, "Si145–Si125": 3.08, "Si130–Si145": 3.56, "Si150–Si125": 3.58, "Si150–Si145": 3.6, "Si130–Si125": 3.64}, "largest_move_of_a_host_atom_angstrom": {"within 5 Å": 0.47, "beyond": 0.17}, "localised_orbitals": [{"eV": 0.73, "spin": "both", "filling": 0.0, "share_on_the_near_atoms": 0.63, "largest_shares": {"Si145": 0.18, "Si125": 0.17, "Si160": 0.06, "Si116": 0.05}}, {"eV": 0.87, "spin": "both", "filling": 0.0, "share_on_the_near_atoms": 0.6, "largest_shares": {"Si150": 0.17, "Si130": 0.15, "Si156": 0.06, "Ge120": 0.05}}], "included_correction_for_periodic_images_eV": 0.0, "near_atoms_angstrom": {"Si130": [0.85, -1.59, -0.98], "Si150": [1.76, 0.29, 1.04], "Si145": [-1.78, -0.35, 1.07], "Si125": [-0.81, 1.64, -1.07], "Ge120": [-1.08, -2.32, -2.46], "Si156": [1.17, 2.26, 2.49], "Si116": [1.1, 2.3, -2.52], "Si160": [-1.18, -2.3, 2.52], "Si112": [2.48, -1.24, -2.66], "Si155": [-2.49, 1.25, 2.66], "Si152": [2.48, -1.28, 2.66], "Si115": [-2.5, 1.26, -2.65], "Si133": [3.68, 1.16, -0.03], "Si135": [-3.7, -1.19, -0.02], "Si131": [-1.29, 3.67, 0.03], "Si132": [1.29, -3.68, 0.04], "Si110": [1.79, 0.57, -3.99]}}, "change of HSE06's formation energy in a cell of twice the area, eV": 0.01, "higher_forms_without_the_electronic_search": {"HSE06": [{"eV_higher": 0.06, "net_spin_moment_mu_B": 2}], "r²SCAN": [{"eV_higher": 0.03, "net_spin_moment_mu_B": 2}, {"eV_higher": 0.19, "net_spin_moment_mu_B": 0}, {"eV_higher": 0.41, "net_spin_moment_mu_B": 0}]}}, {"charge": "−1", "formation_energy_eV": {"HSE06": 4.66, "HISS": 5.41, "r²SCAN": 4.27}, "in_HSE06": {"net_spin_moment_mu_B": 1, "atoms": [{"atom": "Si130", "bonds_angstrom": {"Si132": 2.382, "Si112": 2.385, "Ge120": 2.555}, "bond_angles_degrees": [96.8, 97.4, 107.3], "iao_charge": 0.04, "iao_charge_in_the_clean_stack": 0.02}, {"atom": "Si150", "bonds_angstrom": {"Si133": 2.384, "Si152": 2.387, "Si156": 2.531}, "bond_angles_degrees": [97.8, 99.3, 106.8], "iao_charge": 0.03, "iao_charge_in_the_clean_stack": 0.0}, {"atom": "Si145", "bonds_angstrom": {"Si135": 2.35, "Si155": 2.36, "Si160": 2.406}, "bond_angles_degrees": [104.4, 104.7, 105.5], "iao_charge": -0.14, "iao_charge_in_the_clean_stack": 0.0}, {"atom": "Si125", "bonds_angstrom": {"Si131": 2.35, "Si115": 2.354, "Si116": 2.403}, "bond_angles_degrees": [103.7, 103.8, 104.4], "iao_charge": -0.18, "iao_charge_in_the_clean_stack": 0.0}], "distances_across_the_defect_angstrom": {"Si130–Si150": 2.75, "Si145–Si125": 3.45, "Si150–Si125": 3.49, "Si130–Si145": 3.51, "Si150–Si145": 3.55, "Si130–Si125": 3.57}, "largest_move_of_a_host_atom_angstrom": {"within 5 Å": 0.54, "beyond": 0.21}, "hirshfeld_spins": {"Si145": 0.27, "Si125": 0.2, "Si160": 0.06, "Si116": 0.05}, "hyperfine_couplings_MHz": [{"atom": "Si145", "isotope": "Si-29", "isotropic": -369.0, "principal_values": [-430.5, -339.9, -336.6]}, {"atom": "Si125", "isotope": "Si-29", "isotropic": -318.2, "principal_values": [-361.8, -298.1, -294.6]}, {"atom": "Si116", "isotope": "Si-29", "isotropic": -42.5, "principal_values": [-53.4, -38.1, -36.1]}, {"atom": "Si160", "isotope": "Si-29", "isotropic": -41.7, "principal_values": [-52.5, -37.3, -35.3]}], "localised_orbitals": [{"eV": -0.04, "spin": "up", "filling": 1.0, "share_on_the_near_atoms": 0.5, "largest_shares": {"Si145": 0.1, "Si125": 0.08, "Si130": 0.05, "Si150": 0.05}}, {"eV": 0.18, "spin": "down", "filling": 1.0, "share_on_the_near_atoms": 0.61, "largest_shares": {"Si125": 0.15, "Si145": 0.12, "Si130": 0.06, "Si150": 0.05}}, {"eV": 0.35, "spin": "up", "filling": 1.0, "share_on_the_near_atoms": 0.61, "largest_shares": {"Si125": 0.18, "Si145": 0.17, "Si116": 0.05, "Si160": 0.04}}, {"eV": 1.07, "spin": "down", "filling": 0.0, "share_on_the_near_atoms": 0.61, "largest_shares": {"Si145": 0.19, "Si125": 0.14, "Si160": 0.05, "Si116": 0.04}}, {"eV": 1.22, "spin": "up", "filling": 0.0, "share_on_the_near_atoms": 0.42, "largest_shares": {"Si150": 0.11, "Si130": 0.11, "Si156": 0.04, "Ge120": 0.04}}, {"eV": 1.24, "spin": "down", "filling": 0.0, "share_on_the_near_atoms": 0.47, "largest_shares": {"Si150": 0.12, "Si130": 0.12, "Si156": 0.05, "Ge120": 0.04}}], "included_correction_for_periodic_images_eV": 0.05, "near_atoms_angstrom": {"Si150": [1.7, 0.26, 0.98], "Si130": [0.85, -1.53, -0.93], "Si125": [-0.64, 1.71, -1.17], "Si145": [-1.76, -0.53, 1.2], "Ge120": [-1.08, -2.27, -2.44], "Si156": [1.14, 2.23, 2.47], "Si116": [1.14, 2.42, -2.62], "Si160": [-1.24, -2.4, 2.62], "Si152": [2.43, -1.28, 2.64], "Si112": [2.48, -1.21, -2.64], "Si115": [-2.44, 1.31, -2.64], "Si155": [-2.49, 1.18, 2.65], "Si133": [3.66, 1.17, -0.04], "Si132": [1.27, -3.66, 0.05], "Si135": [-3.69, -1.2, 0.04], "Si131": [-1.27, 3.66, -0.03], "Si110": [1.81, 0.61, -4.0]}}, "change of HSE06's formation energy in a cell of twice the area, eV": 0.01, "higher_forms_without_the_electronic_search": {"r²SCAN": [{"eV_higher": 0.1, "net_spin_moment_mu_B": 1}, {"eV_higher": 1.2, "net_spin_moment_mu_B": 1, "new_bonds_angstrom": {"Si125–Si150": 2.37, "Si130–Si133": 2.36, "Si130–Si150": 2.29, "Si130–Si152": 2.44, "Si145–Si150": 2.4}, "broken_bonds_angstrom": {"Si112–Si130": 2.76, "Ge120–Si130": 4.41, "Si130–Si132": 3.41, "Si133–Si150": 3.79, "Si150–Si152": 3.64}}]}}, {"charge": "−2", "formation_energy_eV": {"HSE06": 5.43, "HISS": 6.5, "r²SCAN": 4.81}, "in_HSE06": {"net_spin_moment_mu_B": 0, "atoms": [{"atom": "Si130", "bonds_angstrom": {"Si150": 2.577, "Si145": 2.624, "Ge120": 2.699}, "bond_angles_degrees": [88.6, 93.0, 176.8], "iao_charge": 0.12, "iao_charge_in_the_clean_stack": 0.02}, {"atom": "Si150", "bonds_angstrom": {"Si133": 2.364, "Si152": 2.368, "Si156": 2.44, "Si130": 2.577}, "bond_angles_degrees": [100.6, 103.1, 106.1, 107.9, 109.0, 129.0], "iao_charge": -0.06, "iao_charge_in_the_clean_stack": 0.0}, {"atom": "Si145", "bonds_angstrom": {"Si135": 2.368, "Si160": 2.369, "Si155": 2.446, "Si130": 2.624}, "bond_angles_degrees": [100.7, 102.9, 106.2, 107.5, 109.4, 128.6], "iao_charge": -0.08, "iao_charge_in_the_clean_stack": 0.0}, {"atom": "Si125", "bonds_angstrom": {"Si115": 2.364, "Si116": 2.364, "Si131": 2.43}, "bond_angles_degrees": [100.5, 101.3, 108.3], "iao_charge": -0.12, "iao_charge_in_the_clean_stack": 0.0}, {"atom": "Si112", "bonds_angstrom": {"Si110": 2.36, "Si122": 2.366, "Si102": 2.455}, "bond_angles_degrees": [100.5, 101.8, 107.8], "iao_charge": -0.09, "iao_charge_in_the_clean_stack": 0.0}, {"atom": "Si132", "bonds_angstrom": {"Si142": 2.362, "Si149": 2.366, "Si121": 2.432}, "bond_angles_degrees": [99.5, 100.0, 108.7], "iao_charge": -0.14, "iao_charge_in_the_clean_stack": 0.0}], "distances_across_the_defect_angstrom": {"Si130–Si150": 2.58, "Si130–Si145": 2.62, "Si130–Si125": 2.67, "Si145–Si125": 3.6, "Si150–Si125": 3.6, "Si150–Si145": 3.63}, "new_bonds_angstrom": {"Si130–Si145": 2.62, "Si130–Si150": 2.58}, "broken_bonds_angstrom": {"Si112–Si130": 2.68, "Si130–Si132": 2.76}, "largest_move_of_a_host_atom_angstrom": {"within 5 Å": 1.27, "beyond": 0.25}, "localised_orbitals": [{"eV": 0.48, "spin": "both", "filling": 1.0, "share_on_the_near_atoms": 0.51, "largest_shares": {"Ge120": 0.13, "Si150": 0.09, "Si112": 0.07, "Si145": 0.05}}, {"eV": 0.53, "spin": "both", "filling": 1.0, "share_on_the_near_atoms": 0.52, "largest_shares": {"Si132": 0.14, "Si125": 0.1, "Si112": 0.07, "Si145": 0.05}}, {"eV": 1.49, "spin": "both", "filling": 0.0, "share_on_the_near_atoms": 0.46, "largest_shares": {"Si130": 0.1, "Si112": 0.05, "Si150": 0.05, "Ge120": 0.04}}], "included_correction_for_periodic_images_eV": 0.18, "near_atoms_angstrom": {"Si130": [0.33, -0.85, -0.61], "Si145": [-1.65, -0.78, 1.12], "Si125": [-0.52, 1.57, -1.36], "Si150": [1.79, 0.38, 1.12], "Ge120": [-1.11, -2.24, -2.42], "Si112": [2.25, -1.09, -2.46], "Si132": [1.13, -3.41, 0.02], "Si156": [1.23, 2.28, 2.54], "Si155": [-2.36, 1.07, 2.55], "Si131": [-1.18, 3.52, -0.06], "Si115": [-2.45, 1.28, -2.7], "Si116": [1.19, 2.48, -2.72], "Si152": [2.49, -1.27, 2.68], "Si160": [-1.24, -2.52, 2.67], "Si133": [3.69, 1.22, 0.0], "Si135": [-3.68, -1.28, 0.01], "Si110": [1.82, 0.62, -4.02], "Si122": [4.3, -0.58, -1.38], "Si142": [3.05, -3.12, 1.36], "Si149": [-0.58, -4.35, 1.35], "Si102": [2.96, -2.93, -3.92], "Si121": [1.81, -5.37, -1.25]}}, "change of HSE06's formation energy in a cell of twice the area, eV": -0.01, "higher_forms_without_the_electronic_search": {"HSE06": [{"eV_higher": 0.06, "net_spin_moment_mu_B": 0, "new_bonds_angstrom": {"Si130–Si150": 2.61}}], "r²SCAN": [{"eV_higher": 0.07, "net_spin_moment_mu_B": 0, "new_bonds_angstrom": {"Si130–Si150": 2.63}, "broken_bonds_angstrom": {"Si133–Si150": 2.67}}, {"eV_higher": 0.16, "net_spin_moment_mu_B": 0, "broken_bonds_angstrom": {"Si135–Si145": 2.72}}, {"eV_higher": 0.21, "net_spin_moment_mu_B": 0, "broken_bonds_angstrom": {"Si125–Si131": 2.71}}]}}], "charges_tried_and_not_held": {"HSE06": {"−3": "an electron lay in the stack's own empty states, wholly or in part"}, "r²SCAN": {"−3": "an electron lay in the stack's own empty states, wholly or in part", "−4": "an electron lay in the stack's own empty states, wholly or in part"}}, "agreement_of_the_functionals": {"formation_energies_of_one_sign": "5 of 5"}, "run_times": ["r²SCAN relaxation in our DFT code, 65 runs (239 to 240 atoms): 57 to 2,733 s each on 16 vCPUs (AMD EPYC, Intel Xeon, Intel Xeon 6975P-C).", "search of the defect's forms with the learned potential PET-MAD, 2 runs (239 atoms): 365 to 449 s each on 16 vCPUs (Intel Xeon).", "r²SCAN single point with a search for lower states in our DFT code, 6 runs (239 to 240 atoms): 108 to 573 s each on 16 vCPUs (AMD EPYC, Intel Xeon).", "r²SCAN rough single points on the proposed forms in our DFT code, 5 runs (239 atoms): 81 to 241 s each on 16 vCPUs (AMD EPYC, AMD EPYC 9755, Intel Xeon).", "r²SCAN relaxation in our DFT code, 6 runs (239 atoms): 12 to 35 s each on one H100.", "relaxations with a learned potential, and not DFT, 10 runs (239 atoms): 4 to 12 s each on one shared H100.", "HSE06 relaxation in our DFT code (240 atoms): 16 s on one H200.", "HSE06 single point with a search for lower states in our DFT code (240 atoms): 34 s on one H200.", "HSE06 relaxation in our DFT code, 6 runs (239 atoms): 621 to 1,185 s each on 16 vCPUs (AMD EPYC 9755, Intel Xeon 6975P-C).", "HSE06 relaxation in our DFT code, 5 runs (239 atoms): 695 to 1,107 s each on 32 vCPUs (AMD EPYC, AMD EPYC 9755, Intel Xeon).", "HSE06 single point with a search for lower states in our DFT code, 5 runs (239 atoms): 36 to 47 s each on one H100.", "HISS single point with a search for lower states in our DFT code, 5 runs (239 atoms): 1,203 to 2,448 s each on 32 vCPUs (Intel Xeon).", "HISS single point with a search for lower states in our DFT code (240 atoms): 56 s on one H200.", "TASK single point with a search for lower states in our DFT code, 6 runs (239 to 240 atoms): 107 to 569 s each on 16 vCPUs (AMD EPYC, Intel Xeon).", "HSE06 single point with a search for lower states in our DFT code, 6 runs (239 atoms): 789 to 2,626 s each on 32 vCPUs (AMD EPYC, Intel Xeon).", "HSE06 relaxation in our DFT code, 6 runs (479 to 480 atoms): 31 to 86 s each on one H100."]}